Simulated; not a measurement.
{"formula": "GaMo4Se8", "space_group": "Imm2", "property": "orbital make-up of the electronic states", "method": {"name": "r²SCAN, with Löwdin's projections of the states", "program": "our DFT code", "known_error": "In our tests on 61 crystals, our DFT code and VASP agreed within 0.05 eV on a centre and 1 point on a share nine times in ten, but another choice of orbitals often changes a share by 10 to 60% of itself, and typically moves a centre by 0.1 eV, or by 0.3 for an early metal's d and 0.7 for a metal's p."}, "notes": ["Our DFT code projects the states on free atoms' orbitals, made orthogonal by Löwdin's method, and our own script averages over energy, so counts and shares are approximate.", "A shell's centre is the mean energy of the middle 80% of its filled states, over all its element's atoms, and its marks are the means around their 10% and 90% points. Its count includes its share of the bonds, so a formally empty shell has one too.", "Energies are from the valence-band top, and states are counted down to −17 eV. A shell may have gaps between its marks, so its centre is a mean and needn't be a level. Weight in a distant band can pull a mark far out, and the centre too.", "The shares of the highest filled and the lowest empty state are means over any states that are degenerate with them. Those within 0.3 eV can differ, since a flatter band nearby can outweigh that state.", "The rest of the states lies in shells that aren't named, such as most elements' outer s, or in no orbital, as between the atoms. Most metals' empty p shells aren't projected on, so their neighbours' counts and shares take in part of that weight.", "These states are calculated without spin–orbit coupling, which would split Se 4p.", "The remaining notes are on the crystal's structure and ground state.", "r²SCAN can choose the wrong magnetic order, or give one to a crystal that really has none."], "caution": "The crystal's structure or ground state is in some doubt; see the notes after the results.", "structure": {"cell": {"a": 7.187, "b": 7.306, "c": 10.259}, "sites": [["Ga", "2a", 0, 0, 0], ["Mo", "4c", 0.192, 0, 0.4008], ["Mo", "4d", 0, 0.2016, 0.6029], ["Se", "4c", 0.2682, 0, 0.636], ["Se", "4c", 0.2717, 0, 0.1389], ["Se", "4d", 0, 0.2724, 0.8663], ["Se", "4d", 0, 0.2754, 0.3685]], "relaxed_in": "r²SCAN", "starting_structure": "a measured one from the Crystallography Open Database"}, "values": {"filled_shells": {"Ga 4s": {"electrons_per_atom": 1.1, "centre_eV": -7.72, "lower_mark_eV": -13.9, "upper_mark_eV": -3.8}, "Ga 4p": {"electrons_per_atom": 1.7, "centre_eV": null, "lower_mark_eV": null, "upper_mark_eV": -1.6}, "Mo 4d": {"electrons_per_atom": 5.2, "centre_eV": -2.49, "lower_mark_eV": -6.6, "upper_mark_eV": -0.3}, "Se 4p": {"electrons_per_atom": 4.3, "centre_eV": -3.39, "lower_mark_eV": -5.6, "upper_mark_eV": -1.4}}, "shares_within_0.3_eV_of_the_valence_band_top_percent": {"Mo 4d": 80, "Se 4p": 15, "Ga 4p": 1, "the rest": 4}, "shares_within_0.3_eV_of_the_conduction_band_bottom_percent": {"Mo 4d": 83, "Se 4p": 12, "Ga 4p": 1, "the rest": 4}, "shares_of_the_highest_filled_state_percent": {"Mo 4d": 80, "Se 4p": 17, "the rest": 2}, "shares_of_the_lowest_empty_state_percent": {"Mo 4d": 79, "Se 4p": 12, "Ga 4p": 5, "the rest": 5}, "other_spins_edge_below_the_valence_band_top_eV": 0.14, "other_spins_edge_above_the_conduction_band_bottom_eV": 0.79, "top_and_bottom_have_opposite_spins": false}, "ground_state": {"method": "r²SCAN", "program": "our DFT code", "energy_above_hull_meV_per_atom": 15, "magnetic_order": "ferromagnetic", "kind_of_order_is_decided_in_this_method": false}, "notes_on_the_results": {"notes": ["Part of Ga 4p lies far down, among the s bands, which pull its lower mark down to −13.5 eV, and can pull its centre too, which comes out at −6.31 eV, so neither is given as a value.", "The remaining notes are on the crystal's structure and ground state.", "The magnetic order is undecided, since the lowest states are too close to rank with confidence.", "The gap depends on the order: in r²SCAN and on the same k-points, another state, with opposed spins and no net moment, has a gap that is 0.07 eV wider.", "In r²SCAN, a gap as narrow as this crystal's is often half the real one, or less."]}, "run_times": {"this_property": ["Our DFT code, r²SCAN single point with density of states (13 atoms, 6×6×6 k-mesh, 11×11×11 k-mesh for the density of states, spin-polarised): 2.9 min on 16 vCPUs (AMD EPYC)."]}}